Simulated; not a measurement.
{"series": "Responses to fields and strains: HfO2 with 2n La on cation sites and n W on cation sites, in a cell of 32 formula units, stress-free", "what_changes": "the number n", "about": "These values are gathered from the members' own records, and the series may have further members that aren't given here. A pair of members is compared in the methods that have both. The methods disagree on it if two put it in opposite orders, each by more than any stated margin, and it's otherwise too close to tell if one is within that margin. Signs are counted likewise. A percentage is null where the mean size is within the margin. Agreement between methods doesn't show that they're right.", "quantities": [{"quantity": "the polar phase's mean static permittivity", "methods_and_checks": ["DFT, for one domain at 0 K, from structures that the learned potential PET-MAD proposed. Each functional has its own relaxations. Against measurements, the static permittivity of stress-free cells in r²SCAN+rVV10 had errors of −31 to +145% (8 values) in HfO2 and its alloys and −11 to +27% (6 values) in ZrO2 and its alloys."], "members": [{"member": "n = 0 (Hf32O64)", "r²SCAN+rVV10": 20.9, "r²SCAN": 21.6, "PBEsol": 22.3, "LDA": 21.1, "HSE06": 20.8}, {"member": "n = 1 (Hf29La2WO64)", "r²SCAN+rVV10": 23.1, "r²SCAN": 24.2, "PBEsol": 24.6, "LDA": 23.1, "HSE06": 23.5}, {"member": "n = 2 (Hf26La4W2O64)", "r²SCAN+rVV10": 25.3, "r²SCAN": 27.0, "PBEsol": 27.0, "LDA": 25.5, "HSE06": 26.6}], "agreement": {"margin": 0.3, "all methods": {"on_each_member's_sign": {"agree": 3, "disagree": 0}, "on_each_pair's_order": {"agree": 3, "disagree": 0}}, "r²SCAN against r²SCAN+rVV10": {"on_each_member's_sign": {"agree": 3, "disagree": 0}, "on_each_pair's_order": {"agree": 3, "disagree": 0}, "mean_difference": 1.17, "mean_absolute_difference_as_percent_of_the_mean_size": 5.1, "mean_absolute_difference_in_changes_between_members_as_percent_of_their_mean_size": 22.7}, "PBEsol against r²SCAN+rVV10": {"on_each_member's_sign": {"agree": 3, "disagree": 0}, "on_each_pair's_order": {"agree": 3, "disagree": 0}, "mean_difference": 1.53, "mean_absolute_difference_as_percent_of_the_mean_size": 6.6, "mean_absolute_difference_in_changes_between_members_as_percent_of_their_mean_size": 6.8}, "LDA against r²SCAN+rVV10": {"on_each_member's_sign": {"agree": 3, "disagree": 0}, "on_each_pair's_order": {"agree": 3, "disagree": 0}, "mean_difference": 0.133, "mean_absolute_difference_as_percent_of_the_mean_size": 0.6, "mean_absolute_difference_in_changes_between_members_as_percent_of_their_mean_size": 4.5}, "HSE06 against r²SCAN+rVV10": {"on_each_member's_sign": {"agree": 3, "disagree": 0}, "on_each_pair's_order": {"agree": 3, "disagree": 0}, "mean_difference": 0.533, "mean_absolute_difference_as_percent_of_the_mean_size": 2.6, "mean_absolute_difference_in_changes_between_members_as_percent_of_their_mean_size": 31.8}}}, {"quantity": "the polar phase's e33, in C/m²", "methods_and_checks": ["DFT, for one domain at 0 K, from structures that the learned potential PET-MAD proposed. Each functional has its own relaxations. Signs are for an axis along the polarisation, as counted from the fluorite structure. This quantity wasn't checked against measurements in HfO2 or ZrO2."], "members": [{"member": "n = 0 (Hf32O64)", "r²SCAN+rVV10": -1.4, "r²SCAN": -1.27, "PBEsol": -1.34, "LDA": -1.47, "HSE06": -1.3}, {"member": "n = 1 (Hf29La2WO64)", "r²SCAN+rVV10": -1.61, "r²SCAN": -1.55, "PBEsol": -1.52, "LDA": -1.64, "HSE06": -1.61}, {"member": "n = 2 (Hf26La4W2O64)", "r²SCAN+rVV10": -1.8, "r²SCAN": -1.87, "PBEsol": -1.66, "LDA": -1.8, "HSE06": -2.03}], "agreement": {"margin": 0.015, "all methods": {"on_each_member's_sign": {"agree": 3, "disagree": 0}, "on_each_pair's_order": {"agree": 3, "disagree": 0}}, "r²SCAN against r²SCAN+rVV10": {"on_each_member's_sign": {"agree": 3, "disagree": 0}, "on_each_pair's_order": {"agree": 3, "disagree": 0}, "mean_difference": 0.04, "mean_absolute_difference_as_percent_of_the_mean_size": 5.4, "mean_absolute_difference_in_changes_between_members_as_percent_of_their_mean_size": 50.0}, "PBEsol against r²SCAN+rVV10": {"on_each_member's_sign": {"agree": 3, "disagree": 0}, "on_each_pair's_order": {"agree": 3, "disagree": 0}, "mean_difference": 0.0967, "mean_absolute_difference_as_percent_of_the_mean_size": 6.0, "mean_absolute_difference_in_changes_between_members_as_percent_of_their_mean_size": 20.0}, "LDA against r²SCAN+rVV10": {"on_each_member's_sign": {"agree": 3, "disagree": 0}, "on_each_pair's_order": {"agree": 3, "disagree": 0}, "mean_difference": -0.0333, "mean_absolute_difference_as_percent_of_the_mean_size": 2.1, "mean_absolute_difference_in_changes_between_members_as_percent_of_their_mean_size": 17.5}, "HSE06 against r²SCAN+rVV10": {"on_each_member's_sign": {"agree": 3, "disagree": 0}, "on_each_pair's_order": {"agree": 3, "disagree": 0}, "mean_difference": -0.0433, "mean_absolute_difference_as_percent_of_the_mean_size": 6.9, "mean_absolute_difference_in_changes_between_members_as_percent_of_their_mean_size": 82.5}}}, {"quantity": "the polar phase's d33 with its plane clamped, in pm/V", "methods_and_checks": ["DFT, for one domain at 0 K, from structures that the learned potential PET-MAD proposed. Each functional has its own relaxations. Signs are for an axis along the polarisation, as counted from the fluorite structure. This quantity wasn't checked against measurements in HfO2 or ZrO2."], "members": [{"member": "n = 0 (Hf32O64)", "r²SCAN+rVV10": -3.42, "r²SCAN": -3.1, "PBEsol": -3.42, "LDA": -3.64, "HSE06": -3.11}, {"member": "n = 1 (Hf29La2WO64)", "r²SCAN+rVV10": -4.33, "r²SCAN": -4.14, "PBEsol": -4.23, "LDA": -4.44, "HSE06": -4.26}, {"member": "n = 2 (Hf26La4W2O64)", "r²SCAN+rVV10": -5.42, "r²SCAN": -5.96, "PBEsol": -5.13, "LDA": -5.35, "HSE06": -6.83}], "agreement": {"margin": 0.05, "all methods": {"on_each_member's_sign": {"agree": 3, "disagree": 0}, "on_each_pair's_order": {"agree": 3, "disagree": 0}}, "r²SCAN against r²SCAN+rVV10": {"on_each_member's_sign": {"agree": 3, "disagree": 0}, "on_each_pair's_order": {"agree": 3, "disagree": 0}, "mean_difference": -0.01, "mean_absolute_difference_as_percent_of_the_mean_size": 8.0, "mean_absolute_difference_in_changes_between_members_as_percent_of_their_mean_size": 43.0}, "PBEsol against r²SCAN+rVV10": {"on_each_member's_sign": {"agree": 3, "disagree": 0}, "on_each_pair's_order": {"agree": 3, "disagree": 0}, "mean_difference": 0.13, "mean_absolute_difference_as_percent_of_the_mean_size": 3.0, "mean_absolute_difference_in_changes_between_members_as_percent_of_their_mean_size": 14.5}, "LDA against r²SCAN+rVV10": {"on_each_member's_sign": {"agree": 3, "disagree": 0}, "on_each_pair's_order": {"agree": 3, "disagree": 0}, "mean_difference": -0.0867, "mean_absolute_difference_as_percent_of_the_mean_size": 3.0, "mean_absolute_difference_in_changes_between_members_as_percent_of_their_mean_size": 14.5}, "HSE06 against r²SCAN+rVV10": {"on_each_member's_sign": {"agree": 3, "disagree": 0}, "on_each_pair's_order": {"agree": 3, "disagree": 0}, "mean_difference": -0.343, "mean_absolute_difference_as_percent_of_the_mean_size": 13.6, "mean_absolute_difference_in_changes_between_members_as_percent_of_their_mean_size": 86.0}}}, {"quantity": "the tetragonal phase's mean static permittivity", "methods_and_checks": ["DFT, for one domain at 0 K, from structures that the learned potential PET-MAD proposed. Each functional has its own relaxations. Against measurements, the static permittivity of stress-free cells in r²SCAN+rVV10 had errors of −31 to +145% (8 values) in HfO2 and its alloys and −11 to +27% (6 values) in ZrO2 and its alloys."], "members": [{"member": "n = 0 (Hf32O64)", "r²SCAN+rVV10": 79.6, "r²SCAN": 122.1, "PBEsol": 85.4, "LDA": 56.2, "HSE06": 81.3}, {"member": "n = 1 (Hf29La2WO64)", "note": "In every method the tetragonal cell has distorted with the cell's own period, and only 38 to 59% of the Hf and Zr that could have eight bonds keep them. That can halve its permittivity.", "r²SCAN+rVV10": 47.1, "r²SCAN": 44.1, "PBEsol": 45.0, "LDA": 29.7, "HSE06": 44.3}, {"member": "n = 2 (Hf26La4W2O64)", "note": "In every method the tetragonal cell has distorted with the cell's own period, and only 31 to 46% of the Hf and Zr that could have eight bonds keep them. That can halve its permittivity.", "r²SCAN+rVV10": 34.4, "r²SCAN": 35.6, "PBEsol": 33.2, "LDA": 35.9, "HSE06": 35.9}], "agreement": {"margin": 0.6, "all methods": {"on_each_member's_sign": {"agree": 3, "disagree": 0}, "on_each_pair's_order": {"agree": 2, "disagree": 1}}, "r²SCAN against r²SCAN+rVV10": {"on_each_member's_sign": {"agree": 3, "disagree": 0}, "on_each_pair's_order": {"agree": 3, "disagree": 0}, "mean_difference": 13.6, "mean_absolute_difference_as_percent_of_the_mean_size": 29.0, "mean_absolute_difference_in_changes_between_members_as_percent_of_their_mean_size": 100.7}, "PBEsol against r²SCAN+rVV10": {"on_each_member's_sign": {"agree": 3, "disagree": 0}, "on_each_pair's_order": {"agree": 3, "disagree": 0}, "mean_difference": 0.833, "mean_absolute_difference_as_percent_of_the_mean_size": 5.6, "mean_absolute_difference_in_changes_between_members_as_percent_of_their_mean_size": 17.5}, "LDA against r²SCAN+rVV10": {"on_each_member's_sign": {"agree": 3, "disagree": 0}, "on_each_pair's_order": {"agree": 2, "disagree": 1}, "mean_difference": -13.1, "mean_absolute_difference_as_percent_of_the_mean_size": 26.3, "mean_absolute_difference_in_changes_between_members_as_percent_of_their_mean_size": 55.1}, "HSE06 against r²SCAN+rVV10": {"on_each_member's_sign": {"agree": 3, "disagree": 0}, "on_each_pair's_order": {"agree": 3, "disagree": 0}, "mean_difference": 0.133, "mean_absolute_difference_as_percent_of_the_mean_size": 3.7, "mean_absolute_difference_in_changes_between_members_as_percent_of_their_mean_size": 10.0}}}, {"quantity": "the monoclinic phase's mean static permittivity", "methods_and_checks": ["DFT, for one domain at 0 K, from structures that the learned potential PET-MAD proposed. Each functional has its own relaxations. Against measurements, the static permittivity of stress-free cells in r²SCAN+rVV10 had errors of −31 to +145% (8 values) in HfO2 and its alloys and −11 to +27% (6 values) in ZrO2 and its alloys."], "members": [{"member": "n = 0 (Hf32O64)", "r²SCAN+rVV10": 17.3, "r²SCAN": 17.6, "PBEsol": 18.2, "LDA": 17.5, "HSE06": 17.0}, {"member": "n = 1 (Hf29La2WO64)", "r²SCAN+rVV10": 18.8, "r²SCAN": 19.6, "PBEsol": 19.8, "LDA": 18.8, "HSE06": 19.0}, {"member": "n = 2 (Hf26La4W2O64)", "note": "In every method the monoclinic cell lies 31 to 38% of the way from the pure phase to the tetragonal phase, so its permittivity can be far from an undistorted one's.", "r²SCAN+rVV10": 26.7, "r²SCAN": 25.3, "PBEsol": 26.8, "LDA": 24.7, "HSE06": 24.4}], "agreement": {"margin": 0.2, "all methods": {"on_each_member's_sign": {"agree": 3, "disagree": 0}, "on_each_pair's_order": {"agree": 3, "disagree": 0}}, "r²SCAN against r²SCAN+rVV10": {"on_each_member's_sign": {"agree": 3, "disagree": 0}, "on_each_pair's_order": {"agree": 3, "disagree": 0}, "mean_difference": -0.1, "mean_absolute_difference_as_percent_of_the_mean_size": 4.0, "mean_absolute_difference_in_changes_between_members_as_percent_of_their_mean_size": 23.4}, "PBEsol against r²SCAN+rVV10": {"on_each_member's_sign": {"agree": 3, "disagree": 0}, "on_each_pair's_order": {"agree": 3, "disagree": 0}, "mean_difference": 0.667, "mean_absolute_difference_as_percent_of_the_mean_size": 3.2, "mean_absolute_difference_in_changes_between_members_as_percent_of_their_mean_size": 9.6}, "LDA against r²SCAN+rVV10": {"on_each_member's_sign": {"agree": 3, "disagree": 0}, "on_each_pair's_order": {"agree": 3, "disagree": 0}, "mean_difference": -0.6, "mean_absolute_difference_as_percent_of_the_mean_size": 3.5, "mean_absolute_difference_in_changes_between_members_as_percent_of_their_mean_size": 23.4}, "HSE06 against r²SCAN+rVV10": {"on_each_member's_sign": {"agree": 3, "disagree": 0}, "on_each_pair's_order": {"agree": 3, "disagree": 0}, "mean_difference": -0.8, "mean_absolute_difference_as_percent_of_the_mean_size": 4.5, "mean_absolute_difference_in_changes_between_members_as_percent_of_their_mean_size": 26.6}}}]}